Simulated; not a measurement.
{"formula": "Ni3Cu4Zn", "space_group": "C2/m", "property": "electric field gradients and quadrupole couplings", "method": {"name": "r²SCAN", "program": "our DFT code", "known_error": "In our tests on 74 crystals, none a known magnet or with a U, 83 quadrupole couplings lay typically 10% from the measured ones, but small ones can be far off, and in four salts with nearly degenerate d orbitals Fe's Mössbauer splittings were mostly 1.6 to 3 times too large."}, "notes": ["The gradients are for atoms at rest. Vzz is the tensor's principal value of largest size. A coupling is the size of eQVzz/h, for the isotope's tabulated quadrupole moment Q (Stone, IAEA, INDC(NDS)-0833, 2021). A site's number counts its element's sites in the structure's order.", "The gradients are those of the magnetic state, whose order, uneven filling of the orbitals or slight distortion can give a site a gradient or an asymmetry that the structure's symmetry forbids. Where it makes a site's atoms differ, the largest is given. An NQR line leaves out the hyperfine field of that order, which would split it."], "caution": "Some of these results are doubtful; see the notes after them.", "structure": {"cell": {"a": 16.433, "b": 2.524, "c": 4.33, "beta": 94.83}, "sites": [["Ni", "2a", 0, 0, 0], ["Ni", "4i", 0.377, 0, 0.125], ["Cu", "4i", 0.1266, 0, 0.3716], ["Cu", "4i", 0.2484, 0, 0.7528], ["Zn", "2d", 0, 0.5, 0.5]], "relaxed_in": "r²SCAN", "starting_structure": "a calculated one from the Alexandria database"}, "values": {"sites": {"Ni1": {"Vzz_1e21_V_per_m2": -2.07, "asymmetry": 0.15, "isotope": "61Ni", "quadrupole_coupling_size_MHz": 8.13, "highest_NQR_line_MHz": 4.08}, "Ni2": {"Vzz_1e21_V_per_m2": -1.41, "asymmetry": 0.26, "isotope": "61Ni", "quadrupole_coupling_size_MHz": 5.54, "highest_NQR_line_MHz": 2.8}, "Cu1": {"Vzz_1e21_V_per_m2": -1.84, "asymmetry": 0.66, "Vzz_axis": "at 36° to its shortest bond (to Cu)", "isotope": "63Cu", "quadrupole_coupling_size_MHz": 9.81, "highest_NQR_line_MHz": 5.25}, "Cu2": {"Vzz_1e21_V_per_m2": -0.44, "asymmetry": 0.17, "Vzz_axis": "at 31° to its shortest bond (to Cu)", "isotope": "63Cu", "quadrupole_coupling_size_MHz": 2.35, "highest_NQR_line_MHz": 1.18}, "Zn": {"Vzz_1e21_V_per_m2": -3.18, "asymmetry": 0.61, "isotope": "67Zn", "quadrupole_coupling_size_MHz": 9.38, "highest_NQR_line_MHz": 2.65}}}, "ground_state": {"method": "r²SCAN", "program": "our DFT code", "energy_above_hull_meV_per_atom": 39, "magnetic_order": "antiferromagnetic", "kind_of_order_is_decided_in_this_method": false}, "notes_on_the_results": {"notes": ["By Löwdin's projections, Cu1's d orbitals hold 9.78 electrons, and dxy + dx²−y² − (dxz + dyz)/2 − dz² is +0.01, with z along the axis of Vzz; Cu2's d orbitals hold 9.79 electrons, and dxy + dx²−y² − (dxz + dyz)/2 − dz² is +0.01, with z along the axis of Vzz. These counts move charge from anions to cations, so they compare only between sites with like neighbours, and to about 0.03 electron. A positive imbalance makes Vzz more positive, but uneven p orbitals, which aren't counted, often outweigh it.", "The gradient at Ni1 and Ni2 is less sure than the known error says. In our repeats of gradients over 0.3 × 10²¹ V/m² that passed our other checks, our DFT code's and VASP's sizes differed by over a quarter at 17 of 48 sites of Ni and 12 of 44 of Ir, against 4% of all others.", "At Ni1, Ni2 and Zn, a coarser mesh of k-points may change the gradient by up to a quarter, or by 0.04 × 10²¹ V/m² where it is small.", "The remaining notes are on the crystal's structure and ground state.", "The magnetic order is undecided, since the lowest states are too close to rank with confidence. Only some starts reach its moments, and DFT often gives such a metal moments that the real one lacks, so this one's may not be real."]}, "run_times": {"this_property": ["Our DFT code, r²SCAN single point with electric field gradients, 2 runs (16 atoms, spin-polarised): 66 s (640 k-points) and 82 s (1,080 k-points) on 16 vCPUs (AMD EPYC).", "Our DFT code, r²SCAN single point (16 atoms, 640 k-points, spin-polarised): 2.5 min on 16 vCPUs (Intel Xeon).", "Together these used 80 vCPU-minutes."]}}